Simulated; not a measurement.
{"formula": "MgCr2O6", "space_group": "C2/m", "property": "refractive index and optical absorption", "method": {"name": "r²SCAN+U by independent particles, moved to HSE06's gap, without excitons, local fields, phonons or spin–orbit coupling", "program": "dft", "known_error": "We have no test on magnets, and in our tests on 54 other crystals with direct gaps over 1.2 eV, it missed the refractive index measured below the gap by 3% on average."}, "notes": ["The onsets share the error of HSE06's gap. In our tests on 44 magnetic insulators of 3d metals, HSE06 missed the measured gap, mostly an edge of absorption, by 0.7 eV on average, and was usually too wide.", "The remaining notes are on the crystal's structure and ground state.", "r²SCAN+U can choose the wrong magnetic order, or give one to a crystal that really has none."], "caution": "Some of these results are doubtful; see the notes after them.", "values": {"refractive_index_at_long_wavelengths": 2.15, "electronic_permittivity": 4.63, "refractive_index_at_589_nm": 2.28, "refractive_index_at_589_nm_by_polarisation": {"at 5° from c": 2.15, "nearly perpendicular to the bc plane": 2.33, "along b": 2.34}, "birefringence_at_long_wavelengths": 0.163, "birefringence_at_589_nm": 0.195, "abbe_number": 9.6, "onset_of_direct_absorption_at_1_per_μm_eV": 3.04, "onset_above_band_gap_eV": 0.47, "onset_of_direct_absorption_at_10_per_μm_eV": 3.16, "direct_absorption_at_589_nm_per_μm": 0, "efficiency_of_an_ideal_solar_cell_0.5_μm_thick_by_direct_absorption_percent": 3.3}, "structure": {"cell": {"a": 9.791, "b": 3.559, "c": 6.594, "beta": 102.49}, "sites": [["Mg", "2a", 0, 0, 0], ["Cr", "4i", 0.2406, 0, 0.6782], ["O", "4i", 0.094, 0, 0.7468], ["O", "4i", 0.2298, 0, 0.3862], ["O", "4i", 0.3803, 0, 0.8815]], "relaxed_in": "r²SCAN+U (U = 1 eV on Cr)", "starting_structure": "a calculated one from the Alexandria database"}, "ground_state": {"method": "r²SCAN+U", "program": "dft", "energy_above_hull_meV_per_atom": 122, "magnetic_order": "antiferromagnetic", "kind_of_order_is_decided_in_this_method": false}, "notes_on_the_results": {"notes": ["Every transition is moved up by 1.67 eV, which makes the least direct gap 3.04 eV, as in HSE06. The band gap in HSE06 is 2.57 eV, and without phonons nothing is absorbed between the two.", "The transition across r²SCAN+U's least direct gap is weak: its Kane energy 2|p|²/m is 0.03 eV, as a mean over polarisations. No transition at that point up to 3.0 eV higher has a mean Kane energy of 1 eV.", "The polarisations' onsets lie close together: their spread, from where one reaches 1 per μm to where all do, is 0.07 eV.", "Up to 10 eV, the mean ε₂, smoothed by 0.1 eV, has peaks of 4.9 at 3.3 eV, 2.4 at 4.6 eV and 7.5 at 6.2 eV.", "Sunlight (AM1.5G) offers 5.4 mA/cm² above the band gap of 2.57 eV, of which a film 500 nm thick on a mirror, with no reflection at its front, absorbs 1.6 by direct transitions. With only the radiative loss of a perfect absorber with that gap, a film's efficiency would be 3.3%. With so indirect a gap a real film also absorbs with a phonon's help, as silicon does, and could be far more efficient. That is as uncertain as the absorption near the edge.", "The shift exceeds the gap that it corrects, so the strength of the absorption near the edge is uncertain. Where that absorption is strong, the index is uncertain too, even at long wavelengths. In a magnet one shift for all transitions is crude, and those within an ion's own shell, which colour many such crystals, are missing.", "The remaining notes are on the crystal's structure and ground state.", "Another structure of this formula, one from Alexandria in space group Amm2, lies 38 meV per atom below the crystal.", "The magnetic order is undecided, since the lowest states are too close to rank with confidence.", "The gap depends on the order: in r²SCAN+U and on the same k-points, another state, with a net moment of 2.0 μB per formula unit, has a gap that is 0.09 eV narrower.", "In our tests on oxides of tetravalent or pentavalent Cr, so narrow a gap in r²SCAN with a U was typically a quarter of HSE06's. So it may be several times too narrow, though the only one that we could set against measurement was too wide."]}, "run_times": {"this_property": ["HSE06 single point with band energies (18 atoms, 36 k-points, bands at 5 k-points, spin-polarised): 35 s on 16 vCPUs (AMD EPYC).", "r²SCAN+U single point with independent-particle optics (18 atoms, 192 k-points, 145 bands, k·p interpolation between the k-points, spin-polarised): 77 s on 16 vCPUs (AMD EPYC).", "r²SCAN+U single point with independent-particle optics (18 atoms, 192 k-points, 1 k-point for the optics, 43 empty bands, spin-polarised): 23 s on 16 vCPUs (AMD EPYC).", "Together these used 36 vCPU-minutes."]}}